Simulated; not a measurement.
{"formula": "Ba3Bi2(PO4)4", "space_group": "C2/c", "property": "point defect", "of": {"defect": "interstitial H"}, "method": {"name": "r²SCAN supercell at one k-point, searched from several starting structures in PBEsol, corrected for its size, and set against HSE06's band edges", "program": "VASP 6.6.1, with our DFT code for the band edges and the permittivity, and pydefect 0.10.1 for the correction"}, "notes": ["Charges from +1 to −3 were calculated, in a supercell of 100 atoms whose images lie 11.1 Å apart. There, at one mean-value k-point, away from Γ, VASP relaxed 17 defect structures with PBEsol, and then, with r²SCAN, the best at each charge that the defect held. A relaxation stops, often at its first step in the second functional, once it is predicted to gain under 4 meV more in the first or 8 meV in the second, and that gain is counted. One that runs out of steps may have up to 50 meV left. The size correction (after Kumagai and Oba) uses a static permittivity of 9 to 26 by axis.", "The band edges are HSE06's, by our DFT code, 5.5 eV apart. Aligned by the mean electrostatic potential, HSE06's valence-band top lies 0.80 eV below r²SCAN's, and its conduction-band bottom 0.26 eV above r²SCAN's, whose gap is 4.48 eV with the supercell's settings. These values leave out spin–orbit coupling, which narrows the ground state's gap by 0.78 eV. Unless it is said below, a deep level stays put while those edges move, so its depth changes by that edge's shift.", "Only its likeliest places were calculated, so a lower one may have been missed. Only the nearest neighbours are listed, so longer bonds may be left out.", "The remaining notes are on the crystal's structure and ground state.", "With spin–orbit coupling a gap in r²SCAN is usually too narrow, so it needn't be nearer the real one than the gap without."], "caution": "Some of these results are doubtful; see the notes after them.", "structure": {"cell": {"a": 20.474, "b": 8.804, "c": 8.739, "beta": 109.99}, "sites": [["Ba", "4e", 0, 0.0548, 0.25], ["Ba", "8f", 0.2166, 0.0622, 0.7744], ["Bi", "8f", 0.0812, 0.4418, 0.6843], ["P", "8f", 0.1112, 0.2127, 0.9876], ["P", "8f", 0.1447, 0.3061, 0.4508], ["O", "8f", 0.0651, 0.319, 0.4031], ["O", "8f", 0.0737, 0.0889, 0.0467], ["O", "8f", 0.0795, 0.3736, -0.0034], ["O", "8f", 0.0949, 0.1934, 0.7987], ["O", "8f", 0.1695, 0.4263, 0.3517], ["O", "8f", 0.1733, 0.358, 0.6347], ["O", "8f", 0.1708, 0.1485, 0.4386], ["O", "8f", 0.1896, 0.2079, 0.0731]], "relaxed_in": "r²SCAN", "starting_structure": "a measured one from the Crystallography Open Database"}, "values": {"stable_charges": null, "transition_levels": null, "formation_energy_with_fermi_level_at_valence_band_top_eV": null, "formation_energy_with_fermi_level_in_mid_gap_eV": null}, "ground_state": {"method": "r²SCAN", "program": "our DFT code", "energy_above_hull_meV_per_atom": 0, "magnetic_order": "none"}, "notes_on_the_results": {"notes": ["The defect's levels aren't settled, since at a charge of −3 the whole cell rearranged. Started from the same rearrangement, the perfect supercell gains nothing that matters in PBEsol, so the rearrangement is the defect's own, and reaches too far for this cell.", "The study goes on without counting those runs of the defect, so none of the numbers below is settled. As the Fermi level rises through the gap, the defect's charge goes from +1 to −1, then −2. (+1/−1) lies 3.76 eV above the valence-band top and 1.77 eV below the conduction-band bottom. It takes more than one electron at once (negative U), and there the charge 0 lies 0.51 eV higher. (−1/−2) lies 4.64 eV above the valence-band top and 0.89 eV below the conduction-band bottom. A missing state could only deepen the donor level.", "At a charge of +1, it has 1 O at 1.02 Å. At a charge of −1, it has 1 Bi at 1.92 Å, and one O atom has moved 0.9 Å away from it. At a charge of −2, with one unpaired electron and 69% of the atoms' spin on two Bi, it has 2 Bi at 1.93 to 2.32 Å, and 2 O atoms have moved 0.7 to 0.8 Å away from it.", "Formation energy, not settled: 0.49 eV with the Fermi level in mid-gap (−2.28 eV at the valence-band top and −1.18 eV at the conduction-band bottom), under the conditions of growth that favour the defect most, with a chemical potential, counted from the element at 0 K, of −0.71 eV for H, in equilibrium with H₂ gas at 1000 K and 1 bar. Steam and other gaseous compounds are counted only as solids at 0 K, so in a crystal that hydrogen reduces easily the true energy is higher. Where the energy is below zero, the defect would form until it had moved the Fermi level. From H₂ gas at 1000 K and 1 bar, whatever else that would form, H⁺ costs −2.28 eV with the Fermi level at the valence-band top.", "At a charge of −2 the defect can capture a hole from the valence-band top, which frees 4.64 eV. Its luminescence isn't settled, since its levels aren't, so these numbers are only for information. The atoms then move, by 5.4 amu^½ Å in mass-weighted distance, and give 1.28 eV to phonons, so the emission peaks at 3.36 eV. Of that relaxation, 0.31 eV is the correction for the cell's size, mostly for the ions' polarisation beyond it. The motion and its forces are only those within the cell. By the forces that set off that motion, the phonons' mean energy is 53 meV, and so the Huang–Rhys factor is 24. That makes the band 0.61 eV wide at half its height in the cold, and 0.70 eV at 300 K. The two states' parabolas cross 2.2 eV up, which is the classical barrier to capture without light. Any error in HSE06's gap passes into these energies.", "At a charge of −3 at least one starting structure didn't settle, or rearranged the whole cell, and is left out.", "These further numbers aren't settled. Another state at a charge of −3 isn't counted, since the whole cell rearranged. If it is counted, then by r²SCAN's own states, at +1, 0, −1, −2 and −3, (−1/−3) lies 1.16 eV below the conduction-band bottom.", "The remaining notes are on the crystal's structure and ground state.", "The ground state's band edges weren't searched for again with spin–orbit coupling, so its gap with that may be too wide.", "Without spin–orbit coupling, a wide gap in r²SCAN of an oxide of Bi is typically within about 10% of the measured edge of absorption."], "on_the_method": {"known_error": "This sort of defect wasn't checked systematically, but donors' levels deeper than 0.1 eV were 0.4 eV from measured ones on average, and anion vacancies' 0.6 eV; formation energies were 0.5 eV off for Schottky and Frenkel pairs, nearly all in halides, and a like calculation of neutral oxygen vacancies was 0.8 eV off."}}, "run_times": {"this_property": ["Our DFT code, r²SCAN single point (50 atoms, 16 k-points): 9 s on 16 vCPUs (AMD EPYC).", "Our DFT code, HSE06 single point with band energies (50 atoms, 9 k-points, bands at 2 k-points): 3.1 min on 16 vCPUs (AMD EPYC).", "Our DFT code, r²SCAN single point with band energies (50 atoms, 32 k-points, bands at 4 k-points): 10 s on 16 vCPUs (AMD EPYC).", "Our DFT code, r²SCAN DFPT Γ-point phonons, permittivity and Born charges with their ground state (50 atoms, 16 k-points, further k-points of its own for the field's response): 2.1 min on 16 vCPUs (AMD EPYC).", "pydefect, finite-size charge corrections, 22 runs: 2 to 3 s each on 4 vCPUs, summing to 53 s.", "Its runs, timed or not, include those on the perfect crystal, and any on an element, but not those behind its hull of competing phases."]}}